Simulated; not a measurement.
{"material": "monolayer α-In₂Se₃ (tetrahedral In down) on PtTe", "family": "contacts to monolayer semiconductors", "design": {"channel": "tetra-down-In2Se3", "contact": "PtTe", "face": null}, "system": "monolayer α-In₂Se₃ (tetrahedral In down) on PtTe", "channel": "α-In₂Se₃ (tetrahedral In down)", "contact": "PtTe", "contact_structure": "rhombohedral", "contact_face": "(0001)", "method": "One unstrained sheet on a slab of the contact, relaxed in r²SCAN+rVV10 by our DFT code, with 0.1 eV of Gaussian smearing, from a structure that the learned potential PET-MAD had chosen and relaxed. The free sheet's HSE06 band edges, with spin–orbit shifts from r²SCAN in VASP, are placed by the electrostatic potential at the sheet's innermost atoms. The values are the cells' weighted mean.", "check_against_measurements": {"summary": "Against published spectra of 18 monolayers on clean conductors (such as those of Bruix et al.), hole barriers were 0.20 eV off (root mean square, and 0.64 at worst), and the change from one channel to another 0.13 eV off, while three monolayer transistors' electron barriers (Xing et al. and Liu et al.) were 0.16 to 0.63 eV under the calculated ones. The change from one contact to another is much less sure: in those spectra it was 0.23 eV off, no better than predicting no change (0.20), and in devices, mostly of thicker flakes that were calculated as one sheet, it was 0.34 eV off against 0.42, a gain that rests on one laboratory's series, with only 5 of 14 large calculated changes measured at half their size or more. One more measured contact gave no result, as its relaxation didn't settle. A later comparison, with one spectrum each of MoSSe, WSSe, PtTe₂, phosphorene, arsenene and PbI₂ (such as that of Sakano et al.), was worse: their hole barriers were 0.38 eV off (0.73 for phosphorene), and a change of channel 0.41 eV, against 0.73 for predicting none. Beyond those, only the dichalcogenides of Mo and W, PtSe₂, InSe and GaSe were compared. The other properties, the metallic compounds and most of the other contacts weren't.", "properties": {"electron barrier": {"bar": "missed, with an error of 0.23 eV in a change of contact in spectra, against 0.20 for predicting no change, though it met the bar in devices and, over all the spectra, for a change of channel", "least_change_taken_as_resolved": "0.45 eV"}, "hole barrier": {"bar": "missed, with an error of 0.23 eV in a change of contact in spectra, against 0.20 for predicting no change, though it met the bar in devices and, over all the spectra, for a change of channel", "least_change_taken_as_resolved": "0.45 eV"}}, "failed": {"a barrier's change between two contacts, against spectra": "an error in a change of 0.23 eV, against a bar of 0.40 and 0.20 for predicting no change, though it beat that against devices"}}, "limits": "This is an ideal, clean and static contact to an undoped sheet, unlike a metal that is evaporated straight onto one. The free sheet's edges are moved rigidly, which leaves out the contact's screening of the gap and the mixing of their states. Barriers read from transistors can be far lower. Only pure Fe, Co and Ni have spin, and no charge density wave is looked for, though a contact's free top layer can relax into one. The sheet can shift one thin slab's work function by up to about 0.3 eV.", "notes": ["its edges are moved with the potential at its middle, so once carriers enter a band that lies on one side, the barriers can be off by about 0.3 eV"], "definitions": "The electron barrier is the sheet's conduction edge less the Fermi level, and the hole barrier the Fermi level less its valence edge. The spacing is between the two facing planes of atoms. The work of separation parts the two without letting either relax.", "free_sheet": {"structure": "α", "lattice_A": [4.028, 4.028], "ionisation_energy_eV": 5.498, "electron_affinity_eV": 3.96}, "values": {"electron_barrier_eV": 0.742, "hole_barrier_eV": 0.795, "work_function_of_slab_underside_eV": 4.772, "vacuum_level_change_on_adding_sheet_eV": 1.302, "rigid_work_of_separation_J_per_m2": 0.313, "spacing_between_outer_planes_A": 3.263}, "cells": [{"contact_thickness": "2 layers", "contact_strains": [0.0167, 0.0167], "area_A2": 14.05, "weight": 0.58, "values": {"electron_barrier_eV": 0.762, "hole_barrier_eV": 0.775, "work_function_of_slab_underside_eV": 4.818, "vacuum_level_change_on_adding_sheet_eV": 1.277, "rigid_work_of_separation_J_per_m2": 0.344, "spacing_between_outer_planes_A": 3.101}, "largest_force_eV_per_A": 0.006, "structure_from_learned_potential": {"cell_A": [[4.028, 0.0, 0.0], [-2.014, 3.488, 0.0], [0.0, 0.0, 34.419]], "symbols": ["Se", "In", "Se", "In", "Se", "Te", "Pt", "Pt", "Te", "Te", "Pt", "Pt", "Te"], "positions_A": [[2.028, 1.144, 20.673], [2.026, 3.469, 21.914], [2.034, 3.487, 24.424], [4.046, 2.323, 26.116], [2.033, 1.16, 27.419], [0.003, -0.004, 17.587], [0.003, 2.32, 16.398], [2.018, 1.16, 14.931], [0.005, -0.002, 13.724], [0.0, 2.326, 10.874], [2.014, 1.163, 9.658], [0.0, 0.0, 8.186], [0.0, 2.326, 7.0]]}, "structure_after_dft": {"cell_A": [[4.028, 0.0, 0.0], [-2.014, 3.488, 0.0], [0.0, 0.0, 34.419]], "symbols": ["Se", "In", "Se", "In", "Se", "Te", "Pt", "Pt", "Te", "Te", "Pt", "Pt", "Te"], "positions_A": [[2.025, 1.158, 20.622], [2.025, 3.484, 21.864], [2.03, 3.483, 24.372], [4.045, 2.32, 26.054], [2.031, 1.157, 27.366], [0.005, -0.003, 17.521], [0.005, 2.322, 16.339], [2.019, 1.16, 14.893], [0.005, -0.003, 13.677], [0.0, 2.326, 10.983], [2.014, 1.163, 9.766], [0.0, 0.0, 8.327], [0.0, 2.326, 7.132]]}}, {"contact_thickness": "2 layers", "contact_strains": [-0.0231, -0.0231], "area_A2": 168.6, "weight": 0.42, "values": {"electron_barrier_eV": 0.715, "hole_barrier_eV": 0.822, "work_function_of_slab_underside_eV": 4.708, "vacuum_level_change_on_adding_sheet_eV": 1.337, "rigid_work_of_separation_J_per_m2": 0.269, "spacing_between_outer_planes_A": 3.487}, "largest_force_eV_per_A": 0.002, "structure_from_learned_potential": {"cell_A": [[0.0, 13.953, 0.0], [-12.083, -6.976, 0.0], [0.0, 0.0, 35.46]], "symbols": ["Se", "In", "Se", "In", "Se", "Se", "In", "Se", "In", "Se", "Se", "In", "Se", "In", "Se", "Se", "In", "Se", "In", "Se", "Se", "In", "Se", "In", "Se", "Se", "In", "Se", "In", "Se", "Se", "In", "Se", "In", "Se", "Se", "In", "Se", "In", "Se", "Se", "In", "Se", "In", "Se", "Se", "In", "Se", "In", "Se", "Se", "In", "Se", "In", "Se", "Se", "In", "Se", "In", "Se", "Te", "Te", "Te", "Te", "Te", "Te", "Te", "Te", "Te", "Te", "Te", "Te", "Te", "Pt", "Pt", "Pt", "Pt", "Pt", "Pt", "Pt", "Pt", "Pt", "Pt", "Pt", "Pt", "Pt", "Pt", "Pt", "Pt", "Pt", "Pt", "Pt", "Pt", "Pt", "Pt", "Pt", "Pt", "Pt", "Pt", "Te", "Te", "Te", "Te", "Te", "Te", "Te", "Te", "Te", "Te", "Te", "Te", "Te", "Te", "Te", "Te", "Te", "Te", "Te", "Te", "Te", "Te", "Te", "Te", "Te", "Te", "Pt", "Pt", "Pt", "Pt", "Pt", "Pt", "Pt", "Pt", "Pt", "Pt", "Pt", "Pt", "Pt", "Pt", "Pt", "Pt", "Pt", "Pt", "Pt", "Pt", "Pt", "Pt", "Pt", "Pt", "Pt", "Pt", "Te", "Te", "Te", "Te", "Te", "Te", "Te", "Te", "Te", "Te", "Te", "Te", "Te"], "positions_A": [[-12.205, 5.413, 21.69], [-12.21, 7.742, 22.934], [-12.197, 7.767, 25.442], [-10.183, 6.614, 27.16], [-12.199, 5.442, 28.442], [-8.162, 5.424, 21.751], [-8.198, 7.759, 22.972], [-8.171, 7.771, 25.476], [-6.152, 6.609, 27.182], [-8.173, 5.438, 28.46], [-10.202, 8.902, 21.699], [-10.203, 11.258, 22.897], [-10.183, 11.258, 25.408], [-8.169, 10.099, 27.141], [-10.191, 8.949, 28.44], [-12.204, 12.433, 21.643], [-12.208, 14.751, 22.896], [-12.198, 14.759, 25.406], [-10.182, 13.584, 27.089], [-12.186, 12.428, 28.414], [-6.195, 8.943, 21.742], [-6.189, 11.286, 22.939], [-6.154, 11.268, 25.446], [-4.132, 10.098, 27.152], [-6.153, 8.946, 28.457], [-8.189, 12.423, 21.658], [-8.165, 14.747, 22.908], [-8.157, 14.755, 25.417], [-6.154, 13.58, 27.128], [-8.179, 12.43, 28.423], [-10.174, 15.899, 21.66], [-10.198, 18.2, 22.942], [-10.18, 18.24, 25.449], [-8.168, 17.069, 27.144], [-10.183, 15.895, 28.422], [-2.155, 8.952, 21.682], [-2.157, 11.263, 22.931], [-2.131, 11.269, 25.439], [-0.105, 10.099, 27.123], [-2.11, 8.934, 28.436], [-4.166, 12.435, 21.684], [-4.128, 14.756, 22.932], [-4.133, 14.755, 25.441], [-2.126, 13.587, 27.135], [-4.139, 12.427, 28.442], [-6.129, 15.925, 21.696], [-6.132, 18.234, 22.968], [-6.144, 18.243, 25.473], [-4.142, 17.071, 27.149], [-6.156, 15.9, 28.442], [-2.113, 15.912, 21.678], [-2.107, 18.242, 22.923], [-2.126, 18.242, 25.431], [-0.116, 17.079, 27.116], [-2.119, 15.914, 28.437], [-4.133, 19.43, 21.728], [-4.155, 21.752, 22.96], [-4.145, 21.738, 25.466], [-2.122, 20.564, 27.125], [-4.123, 19.398, 28.452], [0.006, 0.034, 18.264], [-0.922, 3.739, 18.258], [-3.73, 1.067, 18.278], [-6.474, -1.601, 18.258], [-9.246, -4.264, 18.227], [-1.858, 7.473, 18.241], [-4.672, 4.799, 18.207], [-7.473, 2.168, 18.236], [-10.218, -0.528, 18.258], [-2.77, 11.264, 18.276], [-5.542, 8.57, 18.201], [-8.373, 5.938, 18.19], [-11.178, 3.248, 18.25], [-10.559, 5.384, 16.921], [-11.429, -4.82, 16.933], [-2.166, -0.535, 16.959], [-4.932, 10.742, 16.932], [-7.721, 8.071, 16.889], [-0.293, 5.877, 16.929], [-3.086, 3.193, 16.935], [-5.893, 0.559, 16.944], [-8.643, -2.113, 16.927], [-1.256, 9.638, 16.939], [-4.016, 6.939, 16.901], [-6.841, 4.297, 16.895], [-9.638, 1.626, 16.926], [-1.522, 1.598, 15.424], [-2.457, 5.33, 15.398], [-5.264, 2.688, 15.404], [-8.058, 0.036, 15.408], [-10.807, -2.68, 15.404], [-3.41, 9.106, 15.401], [-6.191, 6.436, 15.372], [-9.018, 3.767, 15.391], [-11.791, 1.057, 15.406], [-4.333, -1.054, 15.428], [-7.099, -3.726, 15.393], [-9.901, 7.52, 15.392], [-0.641, 11.795, 15.421], [0.008, -0.02, 14.094], [-0.892, 3.734, 14.089], [-3.697, 1.083, 14.101], [-6.498, -1.569, 14.09], [-9.266, -4.288, 14.075], [-1.868, 7.49, 14.079], [-4.631, 4.824, 14.069], [-7.438, 2.175, 14.08], [-10.217, -0.527, 14.084], [-2.808, 11.269, 14.098], [-5.576, 8.593, 14.066], [-8.367, 5.901, 14.061], [-11.185, 3.209, 14.085], [-10.534, 5.366, 11.171], [-11.464, -4.83, 11.171], [-2.169, -0.537, 11.171], [-4.957, 10.733, 11.171], [-7.746, 8.05, 11.171], [-0.31, 5.903, 11.171], [-3.098, 3.22, 11.171], [-5.887, 0.537, 11.171], [-8.675, -2.147, 11.171], [-1.239, 9.66, 11.171], [-4.028, 6.976, 11.171], [-6.816, 4.293, 11.171], [-9.605, 1.61, 11.171], [-8.985, 3.756, 9.844], [-9.915, 7.513, 9.844], [-0.62, 11.806, 9.844], [-3.408, 9.123, 9.844], [-6.197, 6.44, 9.844], [-10.844, -2.683, 9.844], [-1.549, 1.61, 9.844], [-4.338, -1.073, 9.844], [-7.126, -3.756, 9.844], [-11.774, 1.073, 9.844], [-2.479, 5.366, 9.844], [-5.267, 2.683, 9.844], [-8.056, 0.0, 9.844], [0.0, 0.0, 8.317], [-0.93, 3.756, 8.317], [-3.718, 1.073, 8.317], [-6.506, -1.61, 8.317], [-9.295, -4.293, 8.317], [-1.859, 7.513, 8.317], [-4.648, 4.83, 8.317], [-7.436, 2.147, 8.317], [-10.224, -0.537, 8.317], [-2.788, 11.27, 8.317], [-5.577, 8.586, 8.317], [-8.366, 5.903, 8.317], [-11.154, 3.22, 8.317], [-10.534, 5.366, 7.0], [-11.464, -4.83, 7.0], [-2.169, -0.537, 7.0], [-4.957, 10.733, 7.0], [-7.746, 8.05, 7.0], [-0.31, 5.903, 7.0], [-3.098, 3.22, 7.0], [-5.887, 0.537, 7.0], [-8.675, -2.147, 7.0], [-1.239, 9.66, 7.0], [-4.028, 6.976, 7.0], [-6.816, 4.293, 7.0], [-9.605, 1.61, 7.0]]}, "structure_after_dft": {"cell_A": [[0.0, 13.953, 0.0], [-12.083, -6.976, 0.0], [0.0, 0.0, 35.46]], "symbols": ["Se", "In", "Se", "In", "Se", "Se", "In", "Se", "In", "Se", "Se", "In", "Se", "In", "Se", "Se", "In", "Se", "In", "Se", "Se", "In", "Se", "In", "Se", "Se", "In", "Se", "In", "Se", "Se", "In", "Se", "In", "Se", "Se", "In", "Se", "In", "Se", "Se", "In", "Se", "In", "Se", "Se", "In", "Se", "In", "Se", "Se", "In", "Se", "In", "Se", "Se", "In", "Se", "In", "Se", "Te", "Te", "Te", "Te", "Te", "Te", "Te", "Te", "Te", "Te", "Te", "Te", "Te", "Pt", "Pt", "Pt", "Pt", "Pt", "Pt", "Pt", "Pt", "Pt", "Pt", "Pt", "Pt", "Pt", "Pt", "Pt", "Pt", "Pt", "Pt", "Pt", "Pt", "Pt", "Pt", "Pt", "Pt", "Pt", "Pt", "Te", "Te", "Te", "Te", "Te", "Te", "Te", "Te", "Te", "Te", "Te", "Te", "Te", "Te", "Te", "Te", "Te", "Te", "Te", "Te", "Te", "Te", "Te", "Te", "Te", "Te", "Pt", "Pt", "Pt", "Pt", "Pt", "Pt", "Pt", "Pt", "Pt", "Pt", "Pt", "Pt", "Pt", "Pt", "Pt", "Pt", "Pt", "Pt", "Pt", "Pt", "Pt", "Pt", "Pt", "Pt", "Pt", "Pt", "Te", "Te", "Te", "Te", "Te", "Te", "Te", "Te", "Te", "Te", "Te", "Te", "Te"], "positions_A": [[-12.199, 5.425, 21.657], [-12.208, 7.751, 22.908], [-12.202, 7.764, 25.417], [-10.187, 6.617, 27.122], [-12.202, 5.442, 28.413], [-8.156, 5.432, 21.726], [-8.19, 7.769, 22.948], [-8.173, 7.767, 25.454], [-6.156, 6.61, 27.147], [-8.178, 5.438, 28.432], [-10.198, 8.906, 21.67], [-10.196, 11.263, 22.871], [-10.186, 11.252, 25.381], [-8.172, 10.098, 27.102], [-10.197, 8.952, 28.411], [-12.2, 12.43, 21.609], [-12.197, 14.752, 22.861], [-12.202, 14.756, 25.372], [-10.184, 13.585, 27.042], [-12.19, 12.432, 28.379], [-6.184, 8.945, 21.715], [-6.173, 11.291, 22.91], [-6.156, 11.263, 25.418], [-4.134, 10.099, 27.111], [-6.156, 8.949, 28.429], [-8.18, 12.421, 21.626], [-8.162, 14.747, 22.876], [-8.159, 14.752, 25.386], [-6.156, 13.578, 27.086], [-8.184, 12.431, 28.389], [-10.169, 15.906, 21.624], [-10.195, 18.207, 22.912], [-10.182, 18.239, 25.42], [-8.17, 17.071, 27.102], [-10.188, 15.896, 28.386], [-2.146, 8.956, 21.647], [-2.144, 11.268, 22.902], [-2.134, 11.268, 25.411], [-0.108, 10.103, 27.077], [-2.111, 8.935, 28.402], [-4.155, 12.436, 21.649], [-4.123, 14.753, 22.906], [-4.136, 14.75, 25.415], [-2.129, 13.589, 27.099], [-4.143, 12.427, 28.413], [-6.125, 15.923, 21.664], [-6.13, 18.229, 22.943], [-6.148, 18.241, 25.449], [-4.148, 17.071, 27.112], [-6.162, 15.898, 28.412], [-2.115, 15.912, 21.646], [-2.101, 18.24, 22.895], [-2.132, 18.237, 25.404], [-0.122, 17.08, 27.076], [-2.125, 15.917, 28.409], [-4.131, 19.427, 21.703], [-4.139, 21.753, 22.932], [-4.15, 21.734, 25.439], [-2.126, 20.567, 27.082], [-4.125, 19.4, 28.423], [0.004, 0.024, 18.194], [-0.923, 3.747, 18.19], [-3.731, 1.067, 18.209], [-6.49, -1.604, 18.189], [-9.263, -4.268, 18.16], [-1.855, 7.478, 18.174], [-4.666, 4.803, 18.142], [-7.472, 2.156, 18.17], [-10.223, -0.531, 18.189], [-2.777, 11.258, 18.205], [-5.552, 8.57, 18.137], [-8.376, 5.925, 18.127], [-11.175, 3.232, 18.181], [-10.558, 5.374, 16.874], [-11.444, -4.824, 16.882], [-2.171, -0.538, 16.912], [-4.944, 10.742, 16.884], [-7.733, 8.066, 16.85], [-0.298, 5.884, 16.874], [-3.088, 3.198, 16.886], [-5.893, 0.551, 16.893], [-8.658, -2.12, 16.873], [-1.254, 9.643, 16.886], [-4.017, 6.949, 16.857], [-6.836, 4.291, 16.855], [-9.632, 1.618, 16.872], [-1.534, 1.596, 15.371], [-2.466, 5.339, 15.349], [-5.264, 2.686, 15.356], [-8.056, 0.027, 15.354], [-10.822, -2.685, 15.35], [-3.416, 9.113, 15.353], [-6.196, 6.436, 15.335], [-9.01, 3.764, 15.344], [-11.791, 1.064, 15.351], [-4.336, -1.059, 15.374], [-7.111, -3.735, 15.347], [-9.91, 7.514, 15.348], [-0.642, 11.799, 15.368], [0.002, -0.016, 14.053], [-0.907, 3.736, 14.05], [-3.706, 1.078, 14.058], [-6.501, -1.582, 14.05], [-9.278, -4.294, 14.038], [-1.872, 7.497, 14.043], [-4.639, 4.825, 14.033], [-7.437, 2.168, 14.042], [-10.222, -0.53, 14.048], [-2.808, 11.27, 14.056], [-5.582, 8.59, 14.031], [-8.369, 5.902, 14.027], [-11.18, 3.215, 14.046], [-10.534, 5.366, 11.234], [-11.464, -4.83, 11.234], [-2.169, -0.537, 11.234], [-4.957, 10.733, 11.234], [-7.746, 8.05, 11.234], [-0.31, 5.903, 11.234], [-3.098, 3.22, 11.234], [-5.887, 0.537, 11.234], [-8.675, -2.147, 11.234], [-1.239, 9.66, 11.234], [-4.028, 6.976, 11.234], [-6.816, 4.293, 11.234], [-9.605, 1.61, 11.234], [-8.985, 3.756, 9.924], [-9.915, 7.513, 9.924], [-0.62, 11.806, 9.924], [-3.408, 9.123, 9.924], [-6.197, 6.44, 9.924], [-10.844, -2.683, 9.924], [-1.549, 1.61, 9.924], [-4.338, -1.073, 9.924], [-7.126, -3.756, 9.924], [-11.774, 1.073, 9.924], [-2.479, 5.366, 9.924], [-5.267, 2.683, 9.924], [-8.056, 0.0, 9.924], [0.0, 0.0, 8.406], [-0.93, 3.756, 8.406], [-3.718, 1.073, 8.406], [-6.506, -1.61, 8.406], [-9.295, -4.293, 8.406], [-1.859, 7.513, 8.406], [-4.648, 4.83, 8.406], [-7.436, 2.147, 8.406], [-10.224, -0.537, 8.406], [-2.788, 11.27, 8.406], [-5.577, 8.586, 8.406], [-8.366, 5.903, 8.406], [-11.154, 3.22, 8.406], [-10.534, 5.366, 7.102], [-11.464, -4.83, 7.102], [-2.169, -0.537, 7.102], [-4.957, 10.733, 7.102], [-7.746, 8.05, 7.102], [-0.31, 5.903, 7.102], [-3.098, 3.22, 7.102], [-5.887, 0.537, 7.102], [-8.675, -2.147, 7.102], [-1.239, 9.66, 7.102], [-4.028, 6.976, 7.102], [-6.816, 4.293, 7.102], [-9.605, 1.61, 7.102]]}}], "notes_on_the_results": {"notes": ["the sheet is polar, so its ionisation energy and affinity are those of the side that faces the contact; on the free sheet's far side the vacuum level differs from that side's by +1.36 eV, in r²SCAN"]}, "run_times": ["starting structure from the learned potential PET-MAD, 2 runs (13 to 164 atoms): 14 to 49 s each on 16 vCPUs (AMD EPYC).", "r²SCAN+rVV10 relaxation in our DFT code (13 atoms): 92 s on 16 vCPUs (AMD EPYC).", "r²SCAN+rVV10 single point in our DFT code (13 atoms): 103 s on 16 vCPUs (Intel Xeon).", "r²SCAN+rVV10 single points on the whole and its two parts in our DFT code (13 atoms): 32 s on 16 vCPUs (AMD EPYC).", "r²SCAN+rVV10 relaxation in our DFT code (164 atoms): 2,983 s on 60 vCPUs (Intel Xeon).", "r²SCAN+rVV10 single point in our DFT code (164 atoms): 741 s on 60 vCPUs (Intel Xeon).", "r²SCAN+rVV10 single points on the whole and its two parts in our DFT code (164 atoms): 966 s on 60 vCPUs (AMD EPYC)."]}